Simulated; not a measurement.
{"formula": "Al2MoF9", "space_group": "P-3m1", "property": "altermagnetism and spin splitting", "method": {"name": "r²SCAN+U (U = 2.7 eV on Mo)", "program": "dft", "known_error": "Its classing of a given order agreed with a second analysis for all 137 antiferromagnets in our tests, so it is as sure as the calculated order and structure."}, "notes": ["These values belong to the calculated collinear order, which may well not be the real one, and another order would have others.", "The remaining notes are on the crystal's structure and ground state.", "The gap in r²SCAN+U may be too narrow, but a U on Mo or W can also open a gap in a crystal that is really a metal.", "r²SCAN+U can choose the wrong magnetic order, or give one to a crystal that really has none."], "values": {"is_altermagnet": false, "largest_spin_moment_within_a_sphere_μB": 1.75}, "structure": {"cell": {"a": 5.275, "c": 6.665}, "sites": [["Al", "2d", "1/3", "2/3", 0.3507], ["Mo", "1a", 0, 0, 0], ["F", "3f", 0.5, 0, 0.5], ["F", "6i", 0.1753, 0.8247, 0.1913]], "relaxed_in": "r²SCAN+U (U = 2.7 eV on Mo)", "starting_structure": "a calculated one, made by putting other elements into a structure from the Materials Project or the Crystallography Open Database and relaxing it with the learned potential PET-OMat"}, "ground_state": {"method": "r²SCAN+U", "program": "dft", "energy_above_hull_meV_per_atom": 32, "magnetic_order": "antiferromagnetic"}, "notes_on_the_results": {"notes": ["In the calculated order, spins are opposed in 2/3 of the Mo–Mo pairs at 5.27 Å and in none at 6.67 Å. The real crystal's pattern can be another.", "It isn't an altermagnet, since a translation takes one spin's atoms to the other's, which makes the two spins' bands the same at every k-point. None of the orders that were searched is one."]}}